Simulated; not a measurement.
{"formula": "V4ZnGaN2", "space_group": "P-6m2", "property": "electric field gradients and quadrupole couplings", "method": {"name": "r²SCAN", "program": "dft", "known_error": "In our tests on 74 crystals, none a known magnet or with a U, 83 quadrupole couplings lay typically 10% from the measured ones, but small ones can be far off, and in four salts with nearly degenerate d orbitals Fe's Mössbauer splittings were mostly 1.6 to 3 times too large."}, "notes": ["The gradients are for atoms at rest. Vzz is the tensor's principal value of largest size. A coupling is the size of eQVzz/h, for the isotope's tabulated quadrupole moment Q (Stone, IAEA, INDC(NDS)-0833, 2021). A site's number counts its element's sites in the structure's order.", "The gradients are those of the magnetic state, whose order, uneven filling of the orbitals or slight distortion can give a site a gradient or an asymmetry that the structure's symmetry forbids. Where it makes a site's atoms differ, the largest is given. An NQR line leaves out the hyperfine field of that order, which would split it.", "The remaining notes are on the crystal's structure and ground state.", "r²SCAN can give a metal moments that are too large, or that the real one lacks, and can choose the wrong order."], "caution": "Some of these results are doubtful; see the notes after them.", "structure": {"cell": {"a": 2.871, "c": 13.013}, "sites": [["V", "2g", 0, 0, 0.3373], ["V", "2h", "1/3", "2/3", 0.1655], ["Zn", "1a", 0, 0, 0], ["Ga", "1d", "1/3", "2/3", 0.5], ["N", "2i", "2/3", "1/3", 0.2509]], "relaxed_in": "r²SCAN", "starting_structure": "a calculated one from the Open Quantum Materials Database"}, "values": {"sites": {"V1": {"Vzz_1e21_V_per_m2": -0.25, "asymmetry": 0.75, "isotope": "51V", "quadrupole_coupling_size_MHz": 0.313, "highest_NQR_line_MHz": 0.063}, "V2": {"Vzz_1e21_V_per_m2": -0.58, "asymmetry": 0.62, "isotope": "51V", "quadrupole_coupling_size_MHz": 0.729, "highest_NQR_line_MHz": 0.15}, "Zn": {"Vzz_1e21_V_per_m2": -7.78, "asymmetry": 0.06, "isotope": "67Zn", "quadrupole_coupling_size_MHz": 22.9, "highest_NQR_line_MHz": 6.88}, "Ga": {"Vzz_1e21_V_per_m2": -13.4, "asymmetry": 0.07, "Vzz_axis": "along c", "isotope": "69Ga", "quadrupole_coupling_size_MHz": 55.4, "highest_NQR_line_MHz": 27.7}, "N": {"Vzz_1e21_V_per_m2": 0.29, "asymmetry": 0.5, "isotope": "14N", "quadrupole_coupling_size_MHz": 0.142, "highest_NQR_line_MHz": 0.124}}}, "ground_state": {"method": "r²SCAN", "program": "dft", "energy_above_hull_meV_per_atom": 36, "magnetic_order": "antiferromagnetic"}, "notes_on_the_results": {"notes": ["By Löwdin's projections, Ga's p orbital along the axis of Vzz holds 1.06 electrons, and the two across it 0.68 each on average. These counts move charge from anions to cations, so they compare only between sites with like neighbours, and to about 0.03 electron. In our tests such counts followed large changes of a gradient, but not always those of about 10%.", "At V1, V2, Zn and N, a coarser mesh of k-points may change the gradient by up to a quarter, or by 0.04 × 10²¹ V/m² where it is small."]}, "run_times": {"this_property": ["r²SCAN single point with electric field gradients, 2 runs (16 atoms, spin-polarised): 1.8 min (480 k-points) and 5.0 min (1,296 k-points) on 16 vCPUs (AMD EPYC).", "r²SCAN single point (16 atoms, 648 k-points, spin-polarised): 3.1 min on 16 vCPUs (AMD EPYC).", "Together these used 2.7 vCPU-hours."]}}